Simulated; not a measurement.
{"formula": "HfZrGe2O8", "space_group": "I-4m2", "property": "band gap under pressure", "method": {"name": "r²SCAN, from cells of slightly less and more volume with the shape and atoms relaxed, at 0 K", "program": "dft", "known_error": "In our tests of r²SCAN on nine mostly stiff crystals without moments, the gap's dE/d ln V was on average 1.0 eV from the measured one and its dE/dP 7 meV per GPa, though a soft crystal's error per GPa can be many times that."}, "notes": ["The slopes leave out spin–orbit coupling, which can change them.", "The remaining notes are on the crystal's structure and ground state.", "The gap in r²SCAN is typically 20 to 30% too narrow, by our tests."], "structure": {"cell": {"a": 6.692, "c": 6.266}, "sites": [["Hf", "2a", 0, 0, 0], ["Zr", "2c", 0, 0.5, 0.25], ["Ge", "2b", 0, 0, 0.5], ["Ge", "2d", 0, 0.5, 0.75], ["O", "8i", 0.1867, 0, 0.6937], ["O", "8i", 0.3117, 0, 0.0579]], "relaxed_in": "r²SCAN", "starting_structure": "a calculated one from the Alexandria database"}, "values": {"gap_slope_with_pressure_meV_per_GPa": 32.8, "gap_slope_with_log_volume_eV": -7.04, "least_direct_gap_slope_with_log_volume_eV": -7.04, "hydrostatic_bulk_modulus_GPa": 215}, "ground_state": {"method": "r²SCAN", "program": "dft", "energy_above_hull_meV_per_atom": 21, "band_gap_eV": 5.1, "band_gap_with_spin_orbit_eV": 5.1, "magnetic_order": "none"}, "notes_on_the_results": {"notes": ["With 2% less and more volume (steps of 0.02 in ln V), and the shape and atoms relaxed, the pressure changes by +4.50 and −4.09 GPa, which is a bulk modulus of 215 GPa. Each 1% of volume changes a by 0.39% and c by 0.21%.", "The r²SCAN gap changes by +142 meV when squeezed and by −140 meV when stretched, so dE/d ln V is −7.04 eV and dE/dP is 32.8 meV per GPa.", "The gap stays direct, so the least direct gap has nearly the same slope."]}, "run_times": {"this_property": ["r²SCAN relaxation in a fixed cell, 5 runs (12 atoms, 256 k-points): from 9 s (1 step) to 19 s (3 steps) on 16 vCPUs (AMD EPYC), summing to 67 s.", "r²SCAN single point with band energies, 3 runs (12 atoms, 4×4×4 k-mesh, bands at 38 k-points): 14 s each on 4 vCPUs (AMD EPYC), summing to 42 s.", "Together these used 21 vCPU-minutes."]}}